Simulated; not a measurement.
{"formula": "YCuGa5", "space_group": "P4/mmm", "property": "orbital make-up of the electronic states", "method": {"name": "r²SCAN, with Löwdin's projections of the states", "program": "our DFT code", "known_error": "In our tests on 61 crystals, our DFT code and VASP agreed within 0.05 eV on a centre and 1 point on a share nine times in ten, but another choice of orbitals often changes a share by 10 to 60% of itself, and typically moves a centre by 0.1 eV, or by 0.3 for an early metal's d and 0.7 for a metal's p."}, "notes": ["Our DFT code projects the states on free atoms' orbitals, made orthogonal by Löwdin's method, and our own script averages over energy, so counts and shares are approximate.", "A shell's centre is the mean energy of the middle 80% of its filled states, over all its element's atoms, and its marks are the means around their 10% and 90% points. Its count includes its share of the bonds, so a formally empty shell has one too.", "Energies are from the Fermi level, and states are counted down to −12 eV, or −17 for Y 4d, Ga 4s and Ga 4p. A shell may have gaps between its marks, so its centre is a mean and needn't be a level. Weight in a distant band can pull a mark far out, and the centre too.", "Densities of states are of both spins, and are converged to about 5%, except beside narrow peaks and in dips. Those at the Fermi level are averaged over about 0.1 eV, so beside a steep edge they take in its tail.", "The rest of the states lies in shells that aren't named, such as most elements' outer s, or in no orbital, as between the atoms. Most metals' empty p shells aren't projected on, so their neighbours' counts and shares take in part of that weight.", "The d shell of Y is wide enough to take in part of the neighbours' states, so its weight in the filled states and at the Fermi level can be too high."], "structure": {"cell": {"a": 4.307, "c": 6.748}, "sites": [["Y", "1a", 0, 0, 0], ["Cu", "1b", 0, 0, 0.5], ["Ga", "1c", 0.5, 0.5, 0], ["Ga", "4i", 0, 0.5, 0.3044]], "relaxed_in": "r²SCAN", "starting_structure": "a calculated one from the Alexandria database"}, "values": {"filled_shells": {"Y 4d": {"electrons_per_atom": 2.5, "centre_eV": -3.09, "lower_mark_eV": -7.2, "upper_mark_eV": -0.6}, "Cu 3d": {"electrons_per_atom": 9.6, "centre_eV": -4.15, "lower_mark_eV": -5.1, "upper_mark_eV": -3.1}, "Ga 4s": {"electrons_per_atom": 1.1, "centre_eV": -6.43, "lower_mark_eV": -9.7, "upper_mark_eV": -1.9}, "Ga 4p": {"electrons_per_atom": 2.0, "centre_eV": -3.73, "lower_mark_eV": -8.4, "upper_mark_eV": -0.8}}, "states_at_the_fermi_level_per_eV_per_atom": 0.34, "mean_states_per_eV_per_atom_in_ranges_from_the_fermi_level": {"−1.5 to 0 eV": 0.31, "−0.3 to 0 eV": 0.32, "0 to 0.3 eV": 0.36, "0 to 1.5 eV": 0.35}, "shares_at_the_fermi_level_percent": {"Ga 4p": 54, "Ga 4s": 20, "Y 4d": 17, "Cu 3d": 6, "the rest": 4}, "states_at_the_fermi_level_per_eV_per_atom_of_its_element": {"Y 4d": 0.4, "Cu 3d": 0.14, "Ga 4s": 0.094, "Ga 4p": 0.26}}, "ground_state": {"method": "r²SCAN", "program": "our DFT code", "energy_above_hull_meV_per_atom": 55, "magnetic_order": "none"}, "notes_on_the_results": {"notes": ["Within 1.5 eV of the Fermi level the density of states, per eV and atom and averaged over about 0.1 eV, is highest (0.44) at +0.70 eV. Within 1.5 eV of the Fermi level it is lowest (0.28) at +1.05 eV."]}, "run_times": {"this_property": ["Our DFT code, r²SCAN single point with density of states (7 atoms, 384 k-points, 2,250-point k-mesh for the density of states): 23 s on 4 vCPUs (AMD EPYC)."]}}